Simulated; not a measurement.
{"formula": "C15H11NO3", "space_group": "P-1", "property": "orbital make-up of the electronic states", "method": {"name": "r²SCAN+rVV10, with Löwdin's projections of the states", "program": "our DFT code", "known_error": "In our tests on 61 crystals, our DFT code and VASP agreed within 0.05 eV on a centre and 1 point on a share nine times in ten, but another choice of orbitals often changes a share by 10 to 60% of itself, and typically moves a centre by 0.1 eV, or by 0.3 for an early metal's d and 0.7 for a metal's p."}, "notes": ["Our DFT code projects the states on free atoms' orbitals, made orthogonal by Löwdin's method, and our own script averages over energy, so counts and shares are approximate.", "A shell's centre is the mean energy of the middle 80% of its filled states, over all its element's atoms, and its marks are the means around their 10% and 90% points. Its count includes its share of the bonds, so a formally empty shell has one too.", "What a shell has below the lowest energy that is counted, as in the 2s bands of N, O and F, is left out, so its count can be short.", "Energies are from the valence-band top, and states are counted down to −12 eV. A shell may have gaps between its marks, so its centre is a mean and needn't be a level. Weight in a distant band can pull a mark far out, and the centre too.", "The shares of the highest filled and the lowest empty state are means over any states that are degenerate with them. Those within 0.3 eV can differ, since a flatter band nearby can outweigh that state.", "The rest of the states lies in shells that aren't named, such as most elements' outer s, or in no orbital, as between the atoms.", "The remaining notes are on the crystal's structure and ground state.", "In a crystal of molecules, the gap in r²SCAN+rVV10 was typically 35 to 45% narrower than by G₀W₀ in our tests."], "structure": {"cell": {"a": 6.37, "b": 9.653, "c": 10.149, "alpha": 66, "beta": 74.45, "gamma": 75.82}, "sites": [["C", "2i", 0.0277, 0.2021, 0.4438], ["C", "2i", 0.0171, 0.3388, 0.8009], ["C", "2i", 0.0369, 0.3143, 0.9417], ["C", "2i", 0.0655, 0.8484, 0.4086], ["C", "2i", 0.092, 0.7843, 0.6599], ["C", "2i", 0.1147, 0.7454, 0.9146], ["C", "2i", 0.1871, 0.3961, 0.6854], ["C", "2i", 0.1979, 0.3168, 0.1215], ["C", "2i", 0.2202, 0.3488, 0.9647], ["C", "2i", 0.28, 0.8834, 0.3599], ["C", "2i", 0.3072, 0.8201, 0.6114], ["C", "2i", 0.3718, 0.4298, 0.7095], ["C", "2i", 0.3733, 0.9367, 0.2023], ["C", "2i", 0.3901, 0.4072, 0.8503], ["C", "2i", 0.3994, 0.8677, 0.4635], ["H", "2i", 0.0295, 0.1364, 0.6716], ["H", "2i", 0.1251, 0.6873, 0.2186], ["H", "2i", 0.1348, 0.8641, 0.887], ["H", "2i", 0.1929, 0.2295, 0.4069], ["H", "2i", 0.1755, 0.4154, 0.5743], ["H", "2i", 0.2789, 0.676, 0.9115], ["H", "2i", 0.3717, -0.0029, 0.9437], ["H", "2i", 0.4036, 0.8088, 0.6892], ["H", "2i", 0.4346, 0.105, 0.5731], ["H", "2i", 0.5006, 0.4759, 0.6174], ["H", "2i", 0.4718, 0.5621, 0.1297], ["O", "2i", 0.27, 0.9475, 0.11], ["O", "2i", 0.3274, 0.3361, 0.1803], ["O", "2i", 0.4272, 0.0277, 0.8334], ["N", "2i", 0.0016, 0.7385, 0.8094]], "relaxed_in": "r²SCAN+rVV10", "starting_structure": "a measured one from the Crystallography Open Database"}, "values": {"filled_shells": {"C 2p": {"electrons_per_atom": 2.7, "centre_eV": -4.87, "lower_mark_eV": -9.2, "upper_mark_eV": -1.1}, "H 1s": {"electrons_per_atom": 0.7, "centre_eV": -5.83, "lower_mark_eV": -9.7, "upper_mark_eV": -3.0}, "O 2p": {"electrons_per_atom": 4.6, "centre_eV": -3.96, "lower_mark_eV": -8.0, "upper_mark_eV": -1.1}, "N 2p": {"electrons_per_atom": 3.1, "centre_eV": -4.97, "lower_mark_eV": -8.9, "upper_mark_eV": -0.3}}, "shares_within_0.3_eV_of_the_valence_band_top_percent": {"C 2p": 63, "N 2p": 22, "O 2p": 12, "H 1s": 2, "the rest": 1}, "shares_within_0.3_eV_of_the_conduction_band_bottom_percent": {"C 2p": 78, "O 2p": 17, "H 1s": 1, "the rest": 4}, "shares_of_the_highest_filled_state_percent": {"C 2p": 72, "N 2p": 17, "O 2p": 10, "the rest": 1}, "shares_of_the_lowest_empty_state_percent": {"C 2p": 79, "O 2p": 16, "H 1s": 1, "the rest": 4}}, "ground_state": {"method": "r²SCAN+rVV10", "program": "our DFT code", "energy_above_hull_meV_per_atom": 173, "magnetic_order": "none"}, "notes_on_the_results": {"notes": ["The remaining notes are on the crystal's structure and ground state.", "Its volume ends 7% smaller than in the measured structure from which it began. The calculation leaves out thermal and zero-point expansion."]}, "run_times": {"this_property": ["Our DFT code, r²SCAN+rVV10 single point with density of states (60 atoms, 36 k-points, 378-point k-mesh for the density of states): 3.7 min on 16 vCPUs (Intel Xeon)."]}}